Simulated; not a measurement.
{"material": "KNbO₃/La₀.₅Y₀.₅ScO₃ on SrTiO₃(001)", "family": "junctions of perovskite oxides", "design": {"substrate": "SrTiO3", "face": "001", "first": "KNbO3", "second": "La0.5Y0.5ScO3"}, "junction": "KNbO₃/La₀.₅Y₀.₅ScO₃ on SrTiO₃(001)", "structure": "perovskite", "substrate": "SrTiO₃", "face": "(001)", "method": {"program": "dft", "version": "0.2.0 for most permittivities and relaxations of superlattices", "settings": "PAW at 520 eV. Each layer is relaxed in r²SCAN as a strained bulk crystal. Its band edges are those of a dielectric-dependent hybrid, which is PBE0 with its share of exact exchange set once to the inverse of the layer's electronic permittivity in r²SCAN. r²SCAN adds the shifts from a finer k-mesh and from spin–orbit coupling. The potentials at the atoms of an r²SCAN superlattice line up the two layers, whose middles are held while the interfaces relax, and the barriers are the mean of its two interfaces'."}, "check_against_measurements": {"summary": "The barrier for holes was compared with five measured junctions (Schafranek et al., 2011; Treske et al., 2015; Baniecki et al., 2017; Kim et al., 2019; Hoffmann et al., 2026), which are too few for a verdict. Two of the five are photoemission values that their authors think 0.3 and 0.4 eV too small, and two more junctions were left out since laboratories disagree. Its mean error was 0.58 eV in a value, more than the measured values' mean size of 0.34 eV, and 0.43 eV in a change between two junctions, which beats predicting no change (0.73 eV) only through one of the five. Two barriers calculated as 1.1 eV were measured as 0.16 and 0.30 eV, and one calculated as −0.54 eV as 0.15 eV. HSE06, which hadn't been chosen beforehand, did better on the same five, with 0.37 eV in a value and 0.16 eV in a change. The barrier for electrons did worse than predicting no change, with a mean error of 1.2 eV on six junctions, whose values were derived from valence offsets and gaps, or from tunnelling fits that their authors call underestimates (Kim et al., 2017 and 2019; Cho et al., 2021). Alloys and the gaps are unchecked.", "properties": {"barrier for holes": {"bar": "missed, with too few cases, an error in a change of 0.43 eV, against a bar of 0.35 and 0.73 for predicting no change, and an error in a value of 0.58 eV, against a bar of 0.17", "least_change_taken_as_resolved": "0.75 eV"}}, "failed": {"barrier for electrons": "an error in a change of 0.83 eV, against a bar of 0.13 and 0.27 for predicting no change"}}, "warnings": "An alloy is one small ordered cell, the interfaces are undoped, and the atoms don't vibrate. Whether a layer could be grown, or would relax its strain, separate or take another structure, is untested. Each bulk layer keeps a centre of inversion, so a ferroelectric is calculated unpolarised. The superlattice's free planes can polarise. In five junctions with a titanate, barring their moves in the plane changed the r²SCAN line-up by up to 0.05 eV. Relaxed in the DFT code's r²SCAN, eleven alloys' lattice constants lay from 0.1% below to 0.8% above the interpolated ones, so an alloy's strains can be out by that much. Two B cations in equal amounts are in rock-salt order, whose gap may be far from a random alloy's. The layers share an AO plane at one interface and a BO₂ plane at the other, and the barriers are the mean of the two. Those planes leave no charge even where the cations' valences differ, so any electron gas is left out.", "definitions": "The barrier for electrons is the second layer's conduction edge less the first's, and that for holes is the first's valence edge less the second's. Of the four methods, the last is the result, and the only one that the check against measurements speaks of. The substrate only sets the lattice in the plane. Strain is positive under tension, against a lattice that in an alloy is interpolated linearly between calculated ones.", "barriers_from_the_first_layer_into_the_second_eV": {"r²SCAN": {"electrons": 2.942, "holes": -0.338}, "HSE06": {"electrons": 3.337, "holes": -0.327}, "dielectric-dependent hybrid": {"electrons": 3.413, "holes": -0.072}, "that hybrid with spin–orbit coupling": {"electrons": 3.456, "holes": -0.073}}, "calculated_alignment": "between straddling and staggered, as one barrier is under 0.1 eV", "layers": [{"material": "KNbO₃", "is_an_ordered_model_of_an_alloy": false, "strains_along_the_cell_vectors_in_the_plane_percent": [-2.26, -2.26], "principal_strains_in_the_plane_percent": [-2.26, -2.26], "strain_along_the_growth_percent": 0.91, "mean_bonds_A": {"Nb–O": 1.974}, "mean_B_O_B_angles_degrees": {"in the plane": 179.7, "across the plane": 179.9}, "electronic_permittivity_r2scan": 5.63, "share_of_exact_exchange": 0.178, "orbitals_of_the_edges_r2scan": {"valence": {"O 2p": 0.999}, "conduction": {"Nb 4d": 1.0}}, "gap_eV": {"r²SCAN": 2.002, "HSE06": 2.894, "dielectric-dependent hybrid": 3.028, "that hybrid with spin–orbit coupling": 2.983}, "structure_before_relaxing_A": {"symbols": ["O", "O", "O", "O", "O", "O", "O", "O", "O", "O", "O", "O", "Nb", "Nb", "Nb", "Nb", "K", "K", "K", "K"], "cell": [[5.524, 0.0, 0.0], [0.0, 5.524, 0.0], [0.0, 0.0, 8.102603]], "positions": [[1.2429, 1.5191, -0.202594], [4.0049, 1.2429, 0.202594], [1.5191, 4.2811, -0.202594], [4.2811, 4.0049, 0.202594], [0.276161, 0.0, 2.025651], [2.485839, 2.762, 2.025651], [1.2429, 1.5191, 4.253895], [4.0049, 1.2429, 3.848708], [1.5191, 4.2811, 4.253895], [4.2811, 4.0049, 3.848708], [-0.276161, 0.0, 6.076952], [3.038161, 2.762, 6.076952], [0.0, 0.0, 0.0], [2.762, 2.762, 0.0], [0.0, 0.0, 4.051302], [2.762, 2.762, 4.051302], [2.762, 0.0, 2.025651], [0.0, 2.762, 2.025651], [2.762, 0.0, 6.076952], [0.0, 2.762, 6.076952]]}, "structure_after_relaxing_A": {"symbols": ["O", "O", "O", "O", "O", "O", "O", "O", "O", "O", "O", "O", "Nb", "Nb", "Nb", "Nb", "K", "K", "K", "K"], "cell": [[5.524, 0.0, 0.0], [0.0, 5.524, 0.0], [0.0, 0.0, 8.064634]], "positions": [[1.378053, 1.383935, 8.0637], [4.140053, 1.378065, 0.000934], [1.383947, 4.145935, 8.0637], [4.145947, 4.140065, 0.000934], [0.001094, 0.00026, 2.016159], [2.760906, 2.76226, 2.016159], [1.378053, 1.383935, 4.033251], [4.140053, 1.378065, 4.031383], [1.383947, 4.145935, 4.033251], [4.145947, 4.140065, 4.031383], [5.522906, -0.00026, 6.048476], [2.763094, 2.76174, 6.048476], [0.0, -0.0, 0.0], [2.762, 2.762, 0.0], [0.0, -0.0, 4.032317], [2.762, 2.762, 4.032317], [2.762119, 2.6e-05, 2.016159], [-0.000119, 2.762026, 2.016159], [2.761881, -2.6e-05, 6.048476], [0.000119, 2.761974, 6.048476]]}}, {"material": "La₀.₅Y₀.₅ScO₃", "is_an_ordered_model_of_an_alloy": true, "strains_along_the_cell_vectors_in_the_plane_percent": [-2.28, -2.28], "principal_strains_in_the_plane_percent": [-2.28, -2.28], "strain_along_the_growth_percent": 2.45, "mean_bonds_A": {"Sc–O": 2.086}, "mean_B_O_B_angles_degrees": {"in the plane": 143.7, "across the plane": 145.1}, "electronic_permittivity_r2scan": 4.5, "share_of_exact_exchange": 0.222, "orbitals_of_the_edges_r2scan": {"valence": {"O 2p": 0.953, "La 5p": 0.012, "La 5d": 0.013, "Y 4d": 0.013}, "conduction": {"O 2p": 0.041, "Sc 3d": 0.682, "La 5d": 0.116, "La 4f": 0.143, "Y 4d": 0.017}}, "gap_eV": {"r²SCAN": 4.606, "HSE06": 5.904, "dielectric-dependent hybrid": 6.369, "that hybrid with spin–orbit coupling": 6.366}, "structure_before_relaxing_A": {"symbols": ["O", "O", "O", "O", "O", "O", "O", "O", "O", "O", "O", "O", "Sc", "Sc", "Sc", "Sc", "La", "Y", "La", "Y"], "cell": [[5.524, 0.0, 0.0], [0.0, 5.524, 0.0], [0.0, 0.0, 8.106505]], "positions": [[1.2429, 1.5191, -0.202651], [4.0049, 1.2429, 0.202651], [1.5191, 4.2811, -0.202651], [4.2811, 4.0049, 0.202651], [0.276216, 0.0, 2.026626], [2.485784, 2.762, 2.026626], [1.2429, 1.5191, 4.255904], [4.0049, 1.2429, 3.850601], [1.5191, 4.2811, 4.255904], [4.2811, 4.0049, 3.850601], [-0.276216, 0.0, 6.079879], [3.038216, 2.762, 6.079879], [0.0, 0.0, 0.0], [2.762, 2.762, 0.0], [0.0, 0.0, 4.053253], [2.762, 2.762, 4.053253], [2.762, 0.0, 2.026626], [0.0, 2.762, 2.026626], [2.762, 0.0, 6.079879], [0.0, 2.762, 6.079879]]}, "structure_after_relaxing_A": {"symbols": ["O", "O", "O", "O", "O", "O", "O", "O", "O", "O", "O", "O", "Sc", "Sc", "Sc", "Sc", "La", "Y", "La", "Y"], "cell": [[5.524, 0.0, 0.0], [0.0, 5.524, 0.0], [0.0, 0.0, 8.191244]], "positions": [[1.080465, 1.686307, 7.646331], [3.872689, 1.1142, 0.448988], [1.651311, 4.4098, 7.742255], [4.443535, 3.837693, 0.544913], [0.519172, 0.286099, 2.047811], [2.080439, 2.890393, 2.047811], [1.080465, 1.686307, 4.640535], [3.872689, 1.1142, 3.646633], [1.651311, 4.4098, 4.54461], [4.443535, 3.837693, 3.550709], [5.004828, -0.286099, 6.143433], [3.443561, 2.633607, 6.143433], [0.0, -0.0, -0.0], [2.762, 2.762, -0.0], [0.0, -0.0, 4.095622], [2.762, 2.762, 4.095622], [2.821153, -0.246519, 2.047811], [-0.108766, 2.486985, 2.047811], [2.702847, 0.246519, 6.143433], [0.108766, 3.037015, 6.143433]]}}], "superlattice": {"thicknesses_A": {"KNbO₃": 22.2, "La₀.₅Y₀.₅ScO₃": 26.6}, "atoms_held": [1, 3, 6, 8, 11, 14, 17, 20, 23, 26, 29, 31, 34, 36, 39, 42, 45, 48, 51, 53, 56, 59, 63, 66, 70, 73, 76, 79, 82, 85, 89, 92, 95, 98, 102, 105, 108, 111, 115, 118], "structure_before_relaxing_A": {"symbols": ["O", "O", "O", "O", "O", "O", "O", "O", "O", "O", "O", "O", "O", "O", "O", "O", "O", "O", "O", "O", "O", "O", "O", "O", "O", "O", "O", "O", "O", "O", "O", "O", "O", "Nb", "Nb", "Nb", "Nb", "Nb", "Nb", "Nb", "Nb", "Nb", "Nb", "Nb", "K", "K", "K", "K", "K", "K", "K", "K", "K", "K", "K", "O", "O", "O", "O", "O", "O", "O", "O", "O", "O", "O", "O", "O", "O", "O", "O", "O", "O", "O", "O", "O", "O", "O", "O", "O", "O", "O", "O", "O", "O", "O", "O", "O", "O", "O", "O", "O", "O", "O", "Sc", "Sc", "Sc", "Sc", "Sc", "Sc", "Sc", "Sc", "Sc", "Sc", "Sc", "Sc", "Sc", "La", "La", "La", "Y", "Y", "Y", "La", "La", "La", "La", "Y", "Y", "Y"], "cell": [[5.524, 0.0, 0.0], [0.0, 5.524, 0.0], [0.0, 0.0, 48.799286]], "positions": [[1.378053, 1.383935, 48.798352], [1.378053, 1.383935, 8.0637], [1.378053, 1.383935, 16.128334], [4.140053, 1.378065, 8.065568], [4.140053, 1.378065, 16.130202], [1.383947, 4.145935, 48.798352], [1.383947, 4.145935, 8.0637], [1.383947, 4.145935, 16.128334], [4.145947, 4.140065, 8.065568], [4.145947, 4.140065, 16.130202], [0.001094, 0.00026, 2.016159], [0.001094, 0.00026, 10.080793], [0.001094, 0.00026, 18.145427], [2.760906, 2.76226, 2.016159], [2.760906, 2.76226, 10.080793], [2.760906, 2.76226, 18.145427], [1.378053, 1.383935, 4.033251], [1.378053, 1.383935, 12.097885], [1.378053, 1.383935, 20.162519], [4.140053, 1.378065, 4.031383], [4.140053, 1.378065, 12.096017], [4.140053, 1.378065, 20.160651], [1.383947, 4.145935, 4.033251], [1.383947, 4.145935, 12.097885], [1.383947, 4.145935, 20.162519], [4.145947, 4.140065, 4.031383], [4.145947, 4.140065, 12.096017], [4.145947, 4.140065, 20.160651], [5.522906, 5.52374, 6.048476], [5.522906, 5.52374, 14.11311], [2.763094, 2.76174, 6.048476], [2.763094, 2.76174, 14.11311], [2.763094, 2.76174, 22.177744], [0.0, 0.0, -0.0], [0.0, 0.0, 8.064634], [0.0, 0.0, 16.129268], [2.762, 2.762, 8.064634], [2.762, 2.762, 16.129268], [0.0, 0.0, 4.032317], [0.0, 0.0, 12.096951], [0.0, 0.0, 20.161585], [2.762, 2.762, 4.032317], [2.762, 2.762, 12.096951], [2.762, 2.762, 20.161585], [2.762119, 2.6e-05, 2.016159], [2.762119, 2.6e-05, 10.080793], [2.762119, 2.6e-05, 18.145427], [5.523881, 2.762026, 2.016159], [5.523881, 2.762026, 10.080793], [5.523881, 2.762026, 18.145427], [2.761881, 5.523974, 6.048476], [2.761881, 5.523974, 14.11311], [0.000119, 2.761974, 6.048476], [0.000119, 2.761974, 14.11311], [0.000119, 2.761974, 22.177744], [1.080465, 1.686307, 23.680642], [1.080465, 1.686307, 31.871886], [1.080465, 1.686307, 40.06313], [3.872689, 1.1142, 24.674543], [3.872689, 1.1142, 32.865787], [3.872689, 1.1142, 41.057031], [3.872689, 1.1142, 0.448988], [1.651311, 4.4098, 23.776566], [1.651311, 4.4098, 31.96781], [1.651311, 4.4098, 40.159054], [4.443535, 3.837693, 24.770468], [4.443535, 3.837693, 32.961712], [4.443535, 3.837693, 41.152956], [4.443535, 3.837693, 0.544913], [0.519172, 0.286099, 26.273366], [0.519172, 0.286099, 34.46461], [0.519172, 0.286099, 42.655854], [2.080439, 2.890393, 26.273366], [2.080439, 2.890393, 34.46461], [2.080439, 2.890393, 42.655854], [1.080465, 1.686307, 28.86609], [1.080465, 1.686307, 37.057334], [1.080465, 1.686307, 45.248578], [3.872689, 1.1142, 27.872188], [3.872689, 1.1142, 36.063432], [3.872689, 1.1142, 44.254676], [1.651311, 4.4098, 28.770165], [1.651311, 4.4098, 36.961409], [1.651311, 4.4098, 45.152653], [4.443535, 3.837693, 27.776264], [4.443535, 3.837693, 35.967508], [4.443535, 3.837693, 44.158752], [5.004828, 5.237901, 22.177744], [5.004828, 5.237901, 30.368988], [5.004828, 5.237901, 38.560232], [5.004828, 5.237901, 46.751476], [3.443561, 2.633607, 30.368988], [3.443561, 2.633607, 38.560232], [3.443561, 2.633607, 46.751476], [0.0, 0.0, 24.225555], [0.0, 0.0, 32.416799], [0.0, 0.0, 40.608043], [2.762, 2.762, 24.225555], [2.762, 2.762, 32.416799], [2.762, 2.762, 40.608043], [2.762, 2.762, 0.0], [0.0, 0.0, 28.321177], [0.0, 0.0, 36.512421], [0.0, 0.0, 44.703665], [2.762, 2.762, 28.321177], [2.762, 2.762, 36.512421], [2.762, 2.762, 44.703665], [2.821153, 5.277481, 26.273366], [2.821153, 5.277481, 34.46461], [2.821153, 5.277481, 42.655854], [5.415234, 2.486985, 26.273366], [5.415234, 2.486985, 34.46461], [5.415234, 2.486985, 42.655854], [2.702847, 0.246519, 22.177744], [2.702847, 0.246519, 30.368988], [2.702847, 0.246519, 38.560232], [2.702847, 0.246519, 46.751476], [0.108766, 3.037015, 30.368988], [0.108766, 3.037015, 38.560232], [0.108766, 3.037015, 46.751476]]}, "structure_after_relaxing_A": {"symbols": ["O", "O", "O", "O", "O", "O", "O", "O", "O", "O", "O", "O", "O", "O", "O", "O", "O", "O", "O", "O", "O", "O", "O", "O", "O", "O", "O", "O", "O", "O", "O", "O", "O", "Nb", "Nb", "Nb", "Nb", "Nb", "Nb", "Nb", "Nb", "Nb", "Nb", "Nb", "K", "K", "K", "K", "K", "K", "K", "K", "K", "K", "K", "O", "O", "O", "O", "O", "O", "O", "O", "O", "O", "O", "O", "O", "O", "O", "O", "O", "O", "O", "O", "O", "O", "O", "O", "O", "O", "O", "O", "O", "O", "O", "O", "O", "O", "O", "O", "O", "O", "O", "Sc", "Sc", "Sc", "Sc", "Sc", "Sc", "Sc", "Sc", "Sc", "Sc", "Sc", "Sc", "Sc", "La", "La", "La", "Y", "Y", "Y", "La", "La", "La", "La", "Y", "Y", "Y"], "cell": [[5.524, 0.0, 0.0], [0.0, 5.524, 0.0], [0.0, 0.0, 48.799286]], "positions": [[1.090868, 1.55953, 48.266246], [1.378053, 1.383935, 8.0637], [1.382589, 1.378071, 16.09777], [4.140053, 1.378065, 8.065568], [4.148691, 1.395083, 16.144061], [1.527933, 4.348964, 48.310122], [1.383947, 4.145935, 8.0637], [1.369992, 4.140636, 16.102384], [4.145947, 4.140065, 8.065568], [4.129499, 4.156309, 16.139831], [0.142266, 0.014257, 1.945452], [0.001094, 0.00026, 10.080793], [0.053355, 0.007076, 18.135392], [2.684807, 2.753375, 2.074652], [2.760906, 2.76226, 10.080793], [2.687704, 2.769835, 18.131943], [1.393581, 1.3531, 4.076159], [1.378053, 1.383935, 12.097885], [1.281247, 1.476445, 20.292229], [4.165189, 1.361226, 4.000384], [4.140053, 1.378065, 12.096017], [3.954987, 1.206918, 20.068224], [1.374045, 4.127608, 4.070316], [1.383947, 4.145935, 12.097885], [1.55882, 4.335142, 20.333175], [4.15898, 4.143806, 3.995686], [4.145947, 4.140065, 12.096017], [4.313895, 3.981593, 20.023089], [5.512291, 5.517127, 6.041945], [5.522906, 5.52374, 14.11311], [2.7824, 2.758083, 6.077216], [2.763094, 2.76174, 14.11311], [2.980863, 2.717153, 22.072772], [-0.059156, 0.007092, 0.035332], [0.0, 0.0, 8.064634], [-0.001107, -0.005924, 16.120128], [2.762, 2.762, 8.064634], [2.75346, 2.757015, 16.12002], [0.029363, -0.01349, 4.098215], [0.0, 0.0, 12.096951], [-0.050247, 0.077186, 20.160169], [2.778337, 2.746397, 3.973137], [2.762, 2.762, 12.096951], [2.784274, 2.865077, 20.159434], [2.784211, -0.041296, 2.05803], [2.762119, 2.6e-05, 10.080793], [2.745495, 0.011983, 18.090125], [5.531949, 2.732062, 2.04514], [5.523881, 2.762026, 10.080793], [5.523707, 2.758656, 18.091841], [2.771994, 5.517202, 6.057263], [2.761881, 5.523974, 14.11311], [0.00631, 2.75542, 6.056617], [0.000119, 2.761974, 14.11311], [0.034551, 2.860272, 22.270085], [1.281395, 1.494176, 23.921634], [1.080465, 1.686307, 31.871886], [1.079819, 1.687174, 40.052897], [3.956554, 1.093102, 24.559688], [3.872689, 1.1142, 32.865787], [3.870984, 1.123917, 41.049344], [3.891859, 1.042933, 0.012072], [1.807803, 4.456916, 23.944822], [1.651311, 4.4098, 31.96781], [1.644682, 4.412895, 40.15611], [4.472468, 3.812386, 24.840689], [4.443535, 3.837693, 32.961712], [4.433398, 3.848345, 41.150035], [4.485459, 3.869526, 0.010937], [0.514867, 0.242081, 26.327404], [0.519172, 0.286099, 34.46461], [0.505959, 0.301669, 42.631575], [2.117986, 2.877862, 26.323537], [2.080439, 2.890393, 34.46461], [2.067588, 2.887868, 42.625382], [1.094307, 1.681343, 28.871855], [1.080465, 1.686307, 37.057334], [1.035289, 1.718446, 45.223957], [3.892822, 1.116369, 27.875042], [3.872689, 1.1142, 36.063432], [3.837798, 1.103648, 44.255498], [1.659556, 4.399066, 28.801173], [1.651311, 4.4098, 36.961409], [1.670959, 4.456727, 45.046896], [4.466902, 3.824539, 27.815754], [4.443535, 3.837693, 35.967508], [4.442527, 3.830199, 44.171612], [5.21598, 5.487823, 22.093953], [5.004806, 5.237484, 30.38544], [5.004828, 5.237901, 38.560232], [5.076826, 5.295419, 46.697849], [3.454252, 2.627591, 30.385369], [3.443561, 2.633607, 38.560232], [3.336593, 2.668731, 46.680165], [0.073601, -0.073801, 24.301888], [0.0, 0.0, 32.416799], [-0.006816, 0.007675, 40.592953], [2.753075, 2.737615, 24.324787], [2.762, 2.762, 32.416799], [2.758291, 2.764518, 40.591999], [2.786357, 2.789791, -0.044919], [0.009837, -0.011427, 28.348078], [0.0, 0.0, 36.512421], [0.00026, 0.014907, 44.654896], [2.787915, 2.765851, 28.349746], [2.762, 2.762, 36.512421], [2.716004, 2.76248, 44.659005], [2.850297, 5.296918, 26.258523], [2.821153, 5.277481, 34.46461], [2.808271, 5.277398, 42.636765], [5.458707, 2.463349, 26.318962], [5.415234, 2.486985, 34.46461], [5.402122, 2.498365, 42.643435], [2.705668, 0.219535, 22.322772], [2.707602, 0.24698, 30.379003], [2.702847, 0.246519, 38.560232], [2.708038, 0.224971, 46.684009], [0.117904, 3.037669, 30.367497], [0.108766, 3.037015, 38.560232], [0.010722, 3.04219, 46.742531]]}}, "run_times": ["r²SCAN relaxation of a strained layer in the DFT code, 4 runs (20 atoms): 18 to 45 s each on 16 vCPUs (AMD EPYC).", "r²SCAN bands and permittivity of a strained layer in the DFT code, 2 runs (20 atoms): 104 to 143 s each on 16 vCPUs (Intel Xeon).", "r²SCAN, HSE06, dielectric-dependent hybrid and spin–orbit levels of a strained layer in the DFT code, 2 runs (20 atoms): 104 to 190 s each on 16 vCPUs (AMD EPYC).", "r²SCAN relaxation of the superlattice (120 atoms): 242 s on 16 vCPUs (AMD EPYC)."]}